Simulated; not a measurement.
{"formula": "AgCuPu2O8", "space_group": "P-1", "property": "band gap", "method": {"name": "HSE06, without phonons or spin–orbit coupling", "program": "dft", "known_error": "We have no test on such magnets, and in our tests on four magnetic dioxides of actinides HSE06 missed the measured gap by 0.3 eV on average."}, "notes": ["Whether the gap is direct is judged in the zone of the magnetic cell, which is twice as large as the crystal's primitive cell and folds its bands.", "HSE06 can hold up moments and open a false gap in a compound of more than divalent copper that is really a metal.", "Spin–orbit coupling, which is left out, splits a partly filled f shell, and may change this gap markedly.", "The remaining notes are on the crystal's structure and ground state.", "r²SCAN binds monovalent Cu in oxides too weakly against divalent Cu and the metal, by about 0.1 eV for each Cu atom in our test against measurement. So it makes Cu₂O unstable against CuO and Cu, though the real one is stable.", "A partly filled 5f shell has several states in r²SCAN, and a calculation can end in one that is up to 0.1 eV per atom above the lowest, with another gap and another ranking of the magnetic orders. An order of the 5f electrons can distort a crystal far more here than it really does: in our tests it strained a cubic one by 3.5%.", "r²SCAN puts the filled 5f levels of plutonium too high and the empty ones too low, so the real gap may be much wider than r²SCAN's, as it was by 1.5 to 2 eV in our tests of three dioxides.", "r²SCAN can choose the wrong magnetic order, or give one to a crystal that really has none."], "caution": "The crystal's structure or ground state is in some doubt; see the notes after the results.", "structure": {"cell": {"a": 4.659, "b": 4.694, "c": 7.106, "alpha": 86.94, "beta": 85.93, "gamma": 88.14}, "sites": [["Ag", "1a", 0, 0, 0], ["Cu", "1b", 0, 0, 0.5], ["Pu", "2i", 0.4953, 0.4941, 0.2554], ["O", "2i", 0.2018, 0.224, 0.2862], ["O", "2i", 0.2107, 0.2418, 0.7608], ["O", "2i", 0.3099, 0.7206, 0.4958], ["O", "2i", 0.3341, 0.711, 0.995]], "relaxed_in": "r²SCAN", "starting_structure": "a calculated one from the Alexandria database"}, "values": {"band_gap_eV": 1.83, "gap_type": "direct", "least_direct_gap_eV": 1.83, "band_gap_with_spin_orbit_eV": null}, "ground_state": {"method": "r²SCAN", "program": "dft", "energy_above_hull_meV_per_atom": 97, "band_gap_eV": 0.53, "band_gap_with_spin_orbit_eV": 0.5, "magnetic_order": "antiferromagnetic"}, "notes_on_the_results": {"notes": ["HSE06 with spin–orbit coupling isn't set up here for magnets. The change that the coupling makes in r²SCAN would leave a gap of 1.80 eV, but what it does to this partly filled shell there needn't hold in HSE06.", "The remaining notes are on the crystal's structure and ground state.", "The crystal's relaxation began in space group Cmmm with 12 atoms in the primitive cell, and didn't keep that symmetry.", "The ground state's moments on plutonium are the spins alone, without the orbital moments that spin–orbit coupling brings. The real moments on plutonium, and their order, may be quite different, or they may vanish.", "Against the structure on which the magnetic orders were first compared, the lowest one's relaxation strains the crystal by up to 4.9% and shifts atoms by up to 0.21 Å."]}, "run_times": {"this_property": ["HSE06 single point with band energies, 2 runs (24 atoms, 30 k-points, bands at 10 k-points, spin-polarised): 14 min each on 16 vCPUs (AMD EPYC).", "PBEsol+U single point, 2 runs (24 atoms, 8 k-points, spin-polarised): 20 to 33 s each on 4 vCPUs (Intel Xeon).", "PBEsol+U search for the lowest filling of the orbitals (24 atoms, 8 k-points, spin-polarised, light settings): 91 s on 4 vCPUs (AMD EPYC).", "Together these used 7.7 vCPU-hours."]}}